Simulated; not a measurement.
{"material": "amorphous Al₀.₆Si₀.₄O₁.₇ on monolayer WS₂", "family": "amorphous insulators on monolayer channels", "design": {"channel": "WS2", "host": "Al", "guest": "Si", "share": 0.4, "nitrogen": 0}, "what": "one periodic stack of amorphous Al₀.₆Si₀.₄O₁.₇ and monolayer WS₂, with two interfaces", "formula": "Al30W12H8O89S24Si20", "method": "A stack is periodic, with one perfect trigonal prismatic sheet of 12 formula units between the two faces of a film of the insulator. The film was melted and quenched alone by the learned potential PET-MAD, with every mass set to 25 u, and four hydrogens on each face, which extra anions balance (two H₂O in an oxide). Restraints kept it within 21 Å, the anions apart, and each hydrogen on an anion near its face. That potential, with D3's dispersion, laid the sheet on the film and set the stack's height. Then r²SCAN+rVV10 relaxed its atoms for up to about eight steps at Γ, and r²SCAN at one other k-point lined up the sheet and the film's middle by the potentials at their atoms. The insulator's edges are medians over 6 cells of the glass alone, which PET-MAD quenched and r²SCAN relaxed. They are from PBE0 with 1/ε∞ of exact exchange, in one snapshot of PET-MAD's zero-point and 300 K vibrations. The sheet is cut from the 2H crystal, as r²SCAN+rVV10 relaxes that. Its edges are the free sheet's in HSE06, each moved as spin–orbit coupling moves r²SCAN's. The code is our DFT code, but for the crystal, the spin–orbit shifts and the glass's ε∞, which are VASP's.", "check_against_measurements": {"summary": "This method failed its check, against 20 barriers for holes by photoemission on MoS₂ and WS₂ of one or more layers. A change of insulator was 1.31 eV off (root mean square), where 0.5 was allowed and predicting no change gives 1.28. The values were 1.0 eV off, and the worst, one each of TiO₂ and ZnO, 2.5 eV. Three changes of channel on silica were 0.95 eV off, against 0.57. Six conduction edges by internal photoemission were from 0.4 eV too low to 1.4 eV too high. These figures are from before hydrogen was tethered to the anions in the melt. The channel's gap, which the barrier for electrons subtracts, is unchecked, as are the density, the permittivity and the bonds.", "properties": {}}, "caveats": ["The barriers rest on the dipoles of the film's faces, which the potential and the assumed amount of hydrogen set, and the standard errors leave that out. The potential feels no long-range field, and nothing keeps a film unpolarised. So a stack's barriers are for the film's middle, between faces whose own can differ by 2 eV. An insulator that is grown on a sheet may meet it quite differently, and its screening of the sheet's gap isn't included.", "A stack has a gap if r²SCAN gives it over 0.3 eV at its one k-point. The others are averaged in, and the mean is unsound if they are the majority.", "By our own rule, a cell is partly crystallised if its cations' strongest Bragg peak is over half a perfect crystal's. Glassy ones have 0.15 to 0.4 of it, and some lie between.", "The hybrid's gaps of these glasses can miss those of real films by about 2 eV either way. Silica's is 9.9 eV against a measured 8.9 (Afanas'ev and Stesmans, 2000).", "The quick quench leaves defects in some films, such as molecules of water, or silicon with under four anions."], "against_photoemission": "This very pair wasn't compared. In the check's Al₂O₃ on monolayer WS₂, the barrier for holes is 0.32 eV above one group's measured value. This design may miss by another amount.", "this_stack": {"electron_barrier_ev": 2.015, "hole_barrier_ev": 4.033, "r2scan_gap_at_one_k_point_ev": 2.478}, "mean_of_all_stacks": {"electron_barrier_ev": 2.012, "hole_barrier_ev": 4.038, "percent_with_a_gap": 100.0}, "partly_crystallised": false, "strongest_bragg_peak_of_the_cations": 0.2, "closest_pair_across_without_hydrogen": {"atoms": "S–O", "angstrom": 2.93}, "hydrogens_on_no_anion": 0, "quench_ps": 14.1, "structure_from_learned_potential": {"lattice_angstrom": [[10.97, 0.0, 0.0], [-5.485, 9.5, 0.0], [0.0, 0.0, 26.599]], "sites_fractional": [["W", 0.1736, 0.6689, 0.0534], ["S", 0.8421, 0.3387, 0.9983], ["S", 0.8389, 0.335, 0.1131], ["W", 0.3404, 0.0018, 0.0527], ["S", 0.0057, 0.6681, 0.9953], ["S", 0.0087, 0.671, 0.1128], ["W", 0.1732, 0.169, 0.0539], ["S", 0.8401, 0.8355, 0.9949], ["S", 0.8408, 0.8358, 0.1125], ["W", 0.3406, 0.5021, 0.0539], ["S", 0.0065, 0.1696, 0.9953], ["S", 0.0065, 0.168, 0.1131], ["W", 0.5075, 0.8354, 0.053], ["S", 0.1725, 0.5009, 0.9954], ["S", 0.1745, 0.5039, 0.1128], ["W", 0.5063, 0.3353, 0.0539], ["S", 0.1728, 0.0027, 0.9948], ["S", 0.174, 0.0017, 0.1116], ["W", 0.6732, 0.6689, 0.0539], ["S", 0.3397, 0.3349, 0.9951], ["S", 0.3394, 0.335, 0.1127], ["W", 0.8397, 0.002, 0.0539], ["S", 0.5068, 0.6681, 0.9946], ["S", 0.5067, 0.6696, 0.1125], ["W", 0.6722, 0.1675, 0.0542], ["S", 0.3399, 0.8348, 0.9942], ["S", 0.3416, 0.8355, 0.1109], ["W", 0.8401, 0.5043, 0.0551], ["S", 0.5078, 0.1695, 0.9946], ["S", 0.5052, 0.1674, 0.1123], ["W", 0.0066, 0.8353, 0.0535], ["S", 0.6741, 0.5022, 0.9955], ["S", 0.6724, 0.5026, 0.1132], ["W", 0.008, 0.3353, 0.055], ["S", 0.6742, 0.0031, 0.9948], ["S", 0.6728, 0.0016, 0.1126], ["Si", 0.2911, 0.2944, 0.6026], ["O", 0.8013, 0.9955, 0.7601], ["O", 0.0387, 0.0264, 0.3194], ["O", 0.3221, 0.9024, 0.5635], ["O", 0.0311, 0.7273, 0.573], ["O", 0.9258, 0.5179, 0.4041], ["O", 0.5478, 0.5237, 0.6853], ["O", 0.3309, 0.8186, 0.4784], ["O", 0.5324, 0.4841, 0.3449], ["Al", 0.3378, 0.07, 0.3529], ["O", 0.5466, 0.4946, 0.5151], ["O", 0.8106, 0.6599, 0.5104], ["O", 0.9887, 0.0733, 0.6902], ["O", 0.0205, 0.7393, 0.7438], ["Al", 0.9582, 0.9973, 0.3768], ["O", 0.7343, 0.1644, 0.8112], ["O", 0.8193, 0.0319, 0.4593], ["Si", 0.62, 0.877, 0.3629], ["O", 0.458, 0.6121, 0.7615], ["Si", 0.0925, 0.9725, 0.2738], ["Si", 0.9139, 0.1869, 0.4378], ["O", 0.3303, 0.2156, 0.3791], ["Al", 0.1894, 0.7361, 0.529], ["Al", 0.6917, 0.6741, 0.3685], ["Al", 0.2093, 0.6179, 0.321], ["O", 0.969, 0.3914, 0.2183], ["Al", 0.7035, 0.0572, 0.6235], ["Al", 0.4702, 0.3521, 0.6716], ["O", 0.7292, 0.9933, 0.5675], ["O", 0.0826, 0.7618, 0.4711], ["O", 0.6355, 0.9975, 0.3276], ["O", 0.951, 0.3817, 0.569], ["Al", 0.8327, 0.9171, 0.8212], ["Si", 0.3604, 0.8315, 0.4181], ["O", 0.5176, 0.8557, 0.4107], ["Al", 0.6239, 0.4875, 0.8414], ["O", 0.8492, 0.5339, 0.2545], ["O", 0.2413, 0.8678, 0.2088], ["Si", 0.4121, 0.5352, 0.3486], ["O", 0.2282, 0.6816, 0.3923], ["O", 0.7933, 0.6159, 0.8669], ["O", 0.2596, 0.8678, 0.7822], ["O", 0.186, 0.0783, 0.7543], ["O", 0.8115, 0.7785, 0.5962], ["O", 0.0999, 0.5607, 0.4948], ["Al", 0.2309, 0.2818, 0.4122], ["O", 0.7446, 0.2353, 0.6297], ["O", 0.4673, 0.013, 0.8618], ["Al", 0.4183, 0.0094, 0.5112], ["Si", 0.2956, 0.5223, 0.7327], ["O", 0.8222, 0.2428, 0.4077], ["O", 0.036, 0.5107, 0.3084], ["Si", 0.687, 0.054, 0.7645], ["O", 0.0085, 0.2976, 0.4814], ["Al", 0.8883, 0.2121, 0.8536], ["O", 0.5135, 0.1878, 0.3329], ["Al", 0.5977, 0.1621, 0.6779], ["Al", 0.1553, 0.1862, 0.7173], ["O", 0.2467, 0.987, 0.2956], ["Al", 0.4062, 0.8825, 0.8172], ["Si", 0.4927, 0.6628, 0.8242], ["O", 0.7296, 0.9324, 0.6562], ["O", 0.2162, 0.6524, 0.5881], ["O", 0.5811, 0.0383, 0.4978], ["O", 0.8207, 0.679, 0.3317], ["O", 0.321, 0.4596, 0.398], ["Si", 0.9089, 0.7673, 0.5539], ["O", 0.9937, 0.8118, 0.2582], ["O", 0.53, 0.9278, 0.769], ["O", 0.9532, 0.8549, 0.8112], ["O", 0.2201, 0.1625, 0.5648], ["O", 0.3048, 0.5321, 0.3082], ["Al", 0.0846, 0.6644, 0.6266], ["O", 0.5174, 0.2446, 0.6988], ["Al", 0.0779, 0.6259, 0.4338], ["O", 0.6429, 0.7746, 0.5169], ["O", 0.7643, 0.2194, 0.8976], ["O", 0.4814, 0.751, 0.604], ["Al", 0.5744, 0.3788, 0.5504], ["O", 0.0211, 0.6224, 0.8295], ["Al", 0.1107, 0.5356, 0.8202], ["Al", 0.1779, 0.7371, 0.7343], ["Si", 0.9693, 0.4034, 0.5098], ["O", 0.717, 0.6769, 0.2425], ["O", 0.9403, 0.5124, 0.6474], ["Si", 0.8404, 0.3947, 0.6071], ["O", 0.341, 0.955, 0.3953], ["Al", 0.325, 0.5826, 0.6118], ["O", 0.8224, 0.3806, 0.4865], ["O", 0.4587, 0.2056, 0.5213], ["O", 0.2732, 0.2558, 0.6627], ["O", 0.6534, 0.7891, 0.825], ["Al", 0.6121, 0.1794, 0.8576], ["Si", 0.3319, 0.9137, 0.2602], ["O", 0.9994, 0.9134, 0.5208], ["Si", 0.9083, 0.4273, 0.2694], ["O", 0.5925, 0.3227, 0.8538], ["Al", 0.1156, 0.913, 0.7762], ["O", 0.5458, 0.7056, 0.347], ["O", 0.5224, 0.0064, 0.6398], ["O", 0.4895, 0.5295, 0.8508], ["O", 0.1335, 0.0753, 0.2253], ["O", 0.305, 0.5693, 0.6759], ["O", 0.4619, 0.3462, 0.6034], ["Al", 0.6195, 0.1323, 0.2983], ["Al", 0.3776, 0.8473, 0.6182], ["O", 0.215, 0.3573, 0.7428], ["O", 0.6479, 0.3575, 0.4129], ["O", 0.6624, 0.6496, 0.4317], ["O", 0.1743, 0.8531, 0.8979], ["Si", 0.8443, 0.6714, 0.2724], ["O", 0.7729, 0.8859, 0.3725], ["O", 0.7115, 0.5667, 0.7811], ["O", 0.2591, 0.261, 0.4739], ["Si", 0.8353, 0.9459, 0.7026], ["Al", 0.6415, 0.628, 0.7339], ["Si", 0.7971, 0.3734, 0.4252], ["O", 0.302, 0.7818, 0.2935], ["Si", 0.0808, 0.9075, 0.4711], ["O", 0.4903, 0.0345, 0.2528], ["Al", 0.6733, 0.8169, 0.5907], ["Al", 0.8978, 0.6674, 0.8041], ["O", 0.0397, 0.9395, 0.4182], ["O", 0.7865, 0.7867, 0.7163], ["O", 0.7315, 0.4274, 0.5794], ["O", 0.1957, 0.5877, 0.7581], ["O", 0.2498, 0.0186, 0.4864], ["Al", 0.6813, 0.9584, 0.5026], ["O", 0.7785, 0.2806, 0.2878], ["O", 0.7141, 0.1393, 0.7137], ["O", 0.0372, 0.3702, 0.8419], ["O", 0.8949, 0.0612, 0.8585], ["Si", 0.2959, 0.1743, 0.5112], ["O", 0.0345, 0.1801, 0.4004], ["Si", 0.6606, 0.6433, 0.4914], ["O", 0.2695, 0.4207, 0.5856], ["O", 0.2256, 0.7794, 0.6681], ["O", 0.3717, 0.706, 0.8375], ["Al", 0.5234, 0.3291, 0.3685], ["H", 0.2716, 0.9386, 0.183], ["H", 0.123, 0.1567, 0.2293], ["H", 0.051, 0.4693, 0.2036], ["H", 0.6966, 0.639, 0.209], ["H", 0.1346, 0.7768, 0.8735], ["H", 0.2729, 0.9162, 0.8898], ["H", 0.7898, 0.2757, 0.9278], ["H", 0.839, 0.5996, 0.8946]]}, "structure_after_r2scan": {"lattice_angstrom": [[10.97, 0.0, 0.0], [-5.485, 9.5, 0.0], [0.0, 0.0, 26.599]], "sites_fractional": [["W", 0.1848, 0.6951, 0.0465], ["S", 0.8536, 0.3654, 0.9902], ["S", 0.851, 0.3618, 0.1061], ["W", 0.3523, 0.0283, 0.0459], ["S", 0.0176, 0.6949, 0.9876], ["S", 0.0196, 0.6966, 0.1062], ["W", 0.1851, 0.1956, 0.0467], ["S", 0.8516, 0.8623, 0.9876], ["S", 0.8519, 0.8619, 0.1057], ["W", 0.3521, 0.5286, 0.0466], ["S", 0.0184, 0.196, 0.9879], ["S", 0.0187, 0.1947, 0.1062], ["W", 0.5192, 0.8617, 0.0461], ["S", 0.1847, 0.5279, 0.9878], ["S", 0.1862, 0.5298, 0.106], ["W", 0.518, 0.3612, 0.0469], ["S", 0.1847, 0.0289, 0.9875], ["S", 0.1858, 0.0284, 0.1049], ["W", 0.685, 0.6956, 0.0467], ["S", 0.3519, 0.3617, 0.9876], ["S", 0.3516, 0.3618, 0.1058], ["W", 0.8519, 0.0288, 0.0468], ["S", 0.5186, 0.6946, 0.9872], ["S", 0.5186, 0.6956, 0.1056], ["W", 0.6846, 0.1945, 0.0471], ["S", 0.3516, 0.8608, 0.987], ["S", 0.3533, 0.8618, 0.1045], ["W", 0.8518, 0.5306, 0.0478], ["S", 0.5196, 0.1956, 0.9874], ["S", 0.5175, 0.194, 0.1057], ["W", 0.0183, 0.8617, 0.0465], ["S", 0.6846, 0.5282, 0.9883], ["S", 0.6838, 0.5289, 0.1063], ["W", 0.0195, 0.3621, 0.0476], ["S", 0.6857, 0.0288, 0.9877], ["S", 0.6846, 0.0277, 0.1058], ["Si", 0.2878, 0.281, 0.6065], ["O", 0.7993, 0.98, 0.7607], ["O", 0.0373, 0.0211, 0.3221], ["O", 0.3192, 0.8944, 0.5656], ["O", 0.0277, 0.717, 0.574], ["O", 0.9259, 0.5093, 0.4057], ["O", 0.5432, 0.5107, 0.6873], ["O", 0.3292, 0.8139, 0.4801], ["O", 0.5293, 0.4794, 0.3475], ["Al", 0.3362, 0.0657, 0.3542], ["O", 0.5436, 0.493, 0.5205], ["O", 0.8086, 0.6562, 0.5112], ["O", 0.9885, 0.0595, 0.6917], ["O", 0.0194, 0.7315, 0.7521], ["Al", 0.9561, 0.9919, 0.3794], ["O", 0.7341, 0.1589, 0.8061], ["O", 0.8191, 0.0271, 0.4641], ["Si", 0.6178, 0.8726, 0.3653], ["O", 0.4513, 0.6009, 0.7629], ["Si", 0.0888, 0.9645, 0.2766], ["Si", 0.912, 0.1806, 0.4412], ["O", 0.3282, 0.2104, 0.381], ["Al", 0.1874, 0.7292, 0.5309], ["Al", 0.687, 0.669, 0.3728], ["Al", 0.2072, 0.6145, 0.3218], ["O", 0.9629, 0.3898, 0.2198], ["Al", 0.7047, 0.0501, 0.633], ["Al", 0.4639, 0.3381, 0.6757], ["O", 0.7282, 0.991, 0.5741], ["O", 0.0812, 0.756, 0.4725], ["O", 0.6322, 0.991, 0.3292], ["O", 0.9467, 0.3757, 0.5712], ["Al", 0.8232, 0.9054, 0.8244], ["Si", 0.3582, 0.8271, 0.4197], ["O", 0.5152, 0.8518, 0.4126], ["Al", 0.6159, 0.4715, 0.8414], ["O", 0.8388, 0.5244, 0.2603], ["O", 0.241, 0.8706, 0.2083], ["Si", 0.409, 0.5308, 0.3507], ["O", 0.2272, 0.6776, 0.3936], ["O", 0.786, 0.5898, 0.8686], ["O", 0.2703, 0.8652, 0.7797], ["O", 0.175, 0.0654, 0.7631], ["O", 0.8095, 0.7706, 0.5982], ["O", 0.098, 0.5551, 0.4964], ["Al", 0.2281, 0.2754, 0.4142], ["O", 0.7327, 0.2288, 0.6298], ["O", 0.4683, 0.0002, 0.8606], ["Al", 0.417, 0.002, 0.5138], ["Si", 0.2882, 0.5124, 0.7341], ["O", 0.8193, 0.2344, 0.4105], ["O", 0.0335, 0.5052, 0.3106], ["Si", 0.6881, 0.0409, 0.7619], ["O", 0.007, 0.2928, 0.4841], ["Al", 0.8918, 0.2136, 0.8499], ["O", 0.5118, 0.1835, 0.3346], ["Al", 0.5903, 0.1529, 0.6788], ["Al", 0.1516, 0.1715, 0.7225], ["O", 0.2462, 0.9849, 0.2965], ["Al", 0.4082, 0.8715, 0.8153], ["Si", 0.4843, 0.648, 0.8251], ["O", 0.7257, 0.9134, 0.6597], ["O", 0.2133, 0.6423, 0.5892], ["O", 0.5805, 0.0328, 0.501], ["O", 0.82, 0.673, 0.3385], ["O", 0.3154, 0.4528, 0.3994], ["Si", 0.9067, 0.7599, 0.5556], ["O", 0.9928, 0.8009, 0.2643], ["O", 0.5318, 0.915, 0.7675], ["O", 0.9371, 0.838, 0.8166], ["O", 0.2188, 0.1523, 0.5672], ["O", 0.305, 0.5308, 0.3095], ["Al", 0.0811, 0.6536, 0.6277], ["O", 0.5148, 0.2348, 0.7046], ["Al", 0.0767, 0.6204, 0.4353], ["O", 0.6437, 0.7736, 0.5209], ["O", 0.7661, 0.2231, 0.8926], ["O", 0.4781, 0.7421, 0.6062], ["Al", 0.5715, 0.374, 0.5538], ["O", 0.0323, 0.6266, 0.8374], ["Al", 0.1286, 0.5456, 0.8248], ["Al", 0.1738, 0.7325, 0.7352], ["Si", 0.9669, 0.3986, 0.512], ["O", 0.7149, 0.6773, 0.2513], ["O", 0.9358, 0.5042, 0.6497], ["Si", 0.8349, 0.3884, 0.6089], ["O", 0.3385, 0.9499, 0.3963], ["Al", 0.3228, 0.5727, 0.6133], ["O", 0.8201, 0.3752, 0.4884], ["O", 0.4585, 0.202, 0.5233], ["O", 0.2691, 0.2392, 0.6664], ["O", 0.641, 0.7815, 0.829], ["Al", 0.6099, 0.1687, 0.8537], ["Si", 0.329, 0.9105, 0.2602], ["O", 0.9995, 0.9073, 0.5235], ["Si", 0.9043, 0.4215, 0.2721], ["O", 0.5771, 0.3032, 0.8501], ["Al", 0.1215, 0.9071, 0.7919], ["O", 0.5433, 0.7008, 0.35], ["O", 0.5168, 0.9952, 0.6429], ["O", 0.4839, 0.5166, 0.8516], ["O", 0.1241, 0.0592, 0.2262], ["O", 0.301, 0.5599, 0.6772], ["O", 0.4587, 0.3315, 0.6074], ["Al", 0.6169, 0.1266, 0.3001], ["Al", 0.3743, 0.8378, 0.6204], ["O", 0.2106, 0.3471, 0.7441], ["O", 0.6476, 0.3529, 0.4141], ["O", 0.6512, 0.6423, 0.4355], ["O", 0.1704, 0.9049, 0.8674], ["Si", 0.8411, 0.6647, 0.279], ["O", 0.7704, 0.8814, 0.3756], ["O", 0.7083, 0.5555, 0.7831], ["O", 0.2566, 0.2543, 0.476], ["Si", 0.8371, 0.929, 0.7045], ["Al", 0.6424, 0.6149, 0.7347], ["Si", 0.7957, 0.3667, 0.427], ["O", 0.2952, 0.7757, 0.2924], ["Si", 0.0801, 0.9018, 0.4735], ["O", 0.4885, 0.0299, 0.2546], ["Al", 0.6724, 0.8123, 0.5952], ["Al", 0.8971, 0.656, 0.8081], ["O", 0.0375, 0.935, 0.421], ["O", 0.7889, 0.77, 0.7172], ["O", 0.7319, 0.4288, 0.581], ["O", 0.1906, 0.5807, 0.7584], ["O", 0.2494, 0.0131, 0.4884], ["Al", 0.6843, 0.9583, 0.509], ["O", 0.7781, 0.2725, 0.2905], ["O", 0.7132, 0.1181, 0.7082], ["O", 0.0428, 0.3723, 0.8411], ["O", 0.8875, 0.0576, 0.8576], ["Si", 0.2951, 0.1685, 0.5134], ["O", 0.0317, 0.1739, 0.4033], ["Si", 0.6565, 0.6401, 0.4953], ["O", 0.2676, 0.4082, 0.5893], ["O", 0.2189, 0.7706, 0.669], ["O", 0.3556, 0.6863, 0.8378], ["Al", 0.5215, 0.324, 0.3704], ["H", 0.2579, 0.9456, 0.1854], ["H", 0.0994, 0.1317, 0.2244], ["H", 0.044, 0.4675, 0.2046], ["H", 0.6947, 0.6477, 0.2168], ["H", 0.1287, 0.8026, 0.8722], ["H", 0.2716, 0.9474, 0.8747], ["H", 0.7944, 0.2938, 0.9184], ["H", 0.8292, 0.5744, 0.8974]]}, "definitions": "The barrier for holes is the channel's valence edge less the insulator's, and that for electrons is the insulator's conduction edge less the channel's. By our own rule, the glass's valence edge passes over one filled level for every 20 anions, which in oxides usually puts it 0.2 to 0.7 eV under the highest, and with nitrogen can put it further. Its conduction edge passes over up to as many empty levels that are spread over fewer than ten atoms.", "run_times": ["r²SCAN and HSE06 on the channel in our DFT code, 2 runs (3 to 12 atoms): 22 to 28 s each on 16 vCPUs (AMD EPYC, Intel Xeon).", "melt, quench and vibrations of the glass with PET-MAD, 6 runs (116 atoms): 2,317 to 2,415 s each on 4 vCPUs (AMD EPYC).", "r²SCAN relaxation of the glass in our DFT code, 6 runs (116 atoms): 118 to 211 s each on 16 vCPUs (AMD EPYC, Intel Xeon).", "levels of the glass in our DFT code, once with HSE06 and twice with dielectric-dependent PBE0, 6 runs (116 atoms): 167 to 314 s each on 16 vCPUs (AMD EPYC, Intel Xeon).", "melt and quench of the film with PET-MAD, 16 runs (147 atoms): 955 to 2,383 s each on 4 vCPUs (AMD EPYC, Intel Xeon).", "relaxation of the sheet on the film with PET-MAD and D3, 16 runs (183 atoms): 334 to 704 s each on 4 vCPUs (AMD EPYC, Intel Xeon).", "r²SCAN+rVV10 relaxation of the stack in our DFT code, 16 runs (183 atoms): 50 to 267 s each on 16 vCPUs (AMD EPYC, Intel Xeon)."]}